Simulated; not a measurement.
{"formula": "ScRu2Al10", "space_group": "Cmcm", "property": "Bader charges", "method": {"name": "r²SCAN, with Bader's analysis of the density", "program": "our DFT code", "known_error": "In our tests on over 100 crystals, our DFT code's and VASP's mean charges of an element differed by 0.01 e in the median, and by about 0.3 e at most, in perchlorates, where our DFT code's match a calculation with all the electrons."}, "notes": ["Sites are numbered by element in the order of the structure's list, and are given only where an element's atoms differ by 0.05 e or more.", "A Bader charge is not an oxidation state: in a salt it's usually smaller, and in an alloy it also counts how the atoms share the space.", "Our own script averages the atoms' charges, and gives any maximum of the density on a bond between two like atoms of a non-metal or metalloid to those atoms.", "Electrons between the atoms, as in an electride, count as an atom's unless the density has a maximum there."], "values": {"mean_charges_e": {"Sc": 1.53, "Ru": -5.74, "Al": 1.0}, "charges_of_unlike_sites_e": {"Al1": 1.35, "Al2": 0.86, "Al3": 0.96, "Al4": 0.77, "Al5": 1.04}, "mean_basin_volumes_Å3": {"Sc": 12.4, "Ru": 39.1, "Al": 11.4}}, "structure": {"cell": {"a": 8.99, "b": 10.126, "c": 8.996}, "sites": [["Sc", "4c", 0, 0.1327, 0.25], ["Ru", "8d", 0.25, 0.25, 0], ["Al", "8e", 0.2259, 0, 0], ["Al", "8f", 0, 0.1516, 0.599], ["Al", "8f", 0, 0.3748, 0.0474], ["Al", "8g", 0.1514, 0.6306, 0.25], ["Al", "8g", 0.2204, 0.3633, 0.25]], "relaxed_in": "r²SCAN", "starting_structure": "a calculated one from the Alexandria database"}, "ground_state": {"method": "r²SCAN", "program": "our DFT code", "energy_above_hull_meV_per_atom": 3, "magnetic_order": "none"}, "run_times": {"this_property": ["Our DFT code, r²SCAN single point with Bader charges (26 atoms, 240 k-points): 61 s on 16 vCPUs (AMD EPYC)."]}}